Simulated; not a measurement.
{"formula": "Rh2PdCu9", "space_group": "P4/mmm", "property": "Bader charges", "method": {"name": "r²SCAN, with Bader's analysis of the density", "program": "our DFT code", "known_error": "In our tests on over 100 crystals, our DFT code's and VASP's mean charges of an element differed by 0.01 e in the median, and by about 0.3 e at most, in perchlorates, where our DFT code's match a calculation with all the electrons."}, "notes": ["A Bader charge is not an oxidation state: in a salt it's usually smaller, and in an alloy it also counts how the atoms share the space.", "Our own script averages the atoms' charges, and gives any maximum of the density on a bond between two like atoms of a non-metal or metalloid to those atoms.", "Electrons between the atoms, as in an electride, count as an atom's unless the density has a maximum there."], "values": {"mean_charges_e": {"Rh": -0.38, "Pd": -0.4, "Cu": 0.13}, "mean_basin_volumes_Å3": {"Rh": 15.5, "Pd": 15.5, "Cu": 11.1}}, "structure": {"cell": {"a": 3.653, "c": 10.988}, "sites": [["Rh", "2g", 0, 0, 0.3347], ["Pd", "1a", 0, 0, 0], ["Cu", "1c", 0.5, 0.5, 0], ["Cu", "2e", 0, 0.5, 0.5], ["Cu", "2h", 0.5, 0.5, 0.3334], ["Cu", "4i", 0, 0.5, 0.1684]], "relaxed_in": "r²SCAN", "starting_structure": "a calculated one from the Alexandria database"}, "ground_state": {"method": "r²SCAN", "program": "our DFT code", "energy_above_hull_meV_per_atom": 32, "magnetic_order": "none"}, "run_times": {"this_property": ["Our DFT code, r²SCAN single point with Bader charges (12 atoms, 588 k-points): 95 s on 4 vCPUs (Intel Xeon)."]}}